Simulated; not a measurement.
{"formula": "MgTiI4", "space_group": "P2/m", "property": "effective masses", "method": {"name": "r²SCAN+U+rVV10 without spin–orbit coupling or phonons, as the bare bands' conductivity masses, averaged over each edge's carriers at 300 K", "program": "The DFT code and BoltzTraP2 26.3.1"}, "notes": ["The layers lie in the ab plane.", "A carrier's mass is the harmonic mean over directions.", "The distance to the next band is the least at one k-point, among the states within 0.1 eV of the edge.", "The moments are held in their order, which a real crystal may have lost at 300 K. Another order, even of nearly the same energy, can halve or double a heavy mass.", "Values are capped at 50 mₑ. A heavier mass is only rough, and the interpolation's noise can make it far too light.", "These masses can depend strongly on the U, and with the same U two codes differed by a quarter in one of our tests. Real carriers in such a crystal may hop as small polarons, which are left out.", "The remaining notes are on the crystal's structure and ground state.", "In our tests on five chlorides and bromides, the gap in r²SCAN with a U was up to 1.5 eV too narrow.", "r²SCAN+U+rVV10 can choose the wrong magnetic order, or give one to a crystal that really has none."], "caution": "Some of these results are doubtful; see the notes after them.", "structure": {"cell": {"a": 7.263, "b": 4.169, "c": 7.269, "beta": 109.46}, "sites": [["Mg", "1a", 0, 0, 0], ["Ti", "1e", 0.5, 0.5, 0], ["I", "2m", 0.2497, 0, 0.758], ["I", "2n", 0.2463, 0.5, 0.2415]], "relaxed_in": "r²SCAN+U+rVV10 (U = 1.4 eV on Ti)", "starting_structure": "a calculated one from the Open Quantum Materials Database"}, "values": {"electron_mass_mₑ": 5.0, "electron_masses_by_direction_mₑ": {"along b": 3.8, "at 13° from [101]": 5.4, "at 13° from [10−1]": 6.8}, "electron_mass_within_layers_mₑ": 4.6, "electron_density_of_states_mass_mₑ": 3.5, "effective_density_of_conduction_states_at_300_K_per_cm3": 1.7e+20, "distance_to_the_next_conduction_band_of_its_spin_eV": 0.43, "hole_mass_mₑ": 3.1, "hole_masses_by_direction_mₑ": {"along b": 1.9, "along a": 2.3, "normal to the ab plane": "over 50"}, "hole_mass_within_layers_mₑ": 2.1, "hole_density_of_states_mass_mₑ": 5.5, "effective_density_of_valence_states_at_300_K_per_cm3": 3.2e+20, "distance_to_the_next_valence_band_of_its_spin_eV": 0.07}, "ground_state": {"method": "r²SCAN+U+rVV10", "program": "dft", "energy_above_hull_meV_per_atom": 0, "magnetic_order": "antiferromagnetic"}, "notes_on_the_results": {"notes": ["Holes: 1.90 mₑ along b, 2.32 along a and 290 normal to the ab plane, with a harmonic mean of 3.12. Within the layers the mass runs from 1.90 mₑ along b to 2.32 along a, with a harmonic mean of 2.09. Their density-of-states mass, with all bands and valleys, is 5.47 mₑ. At the edge's own wavevector, the next band of its spin lies 0.30 eV lower. Among the states within 0.1 eV of the edge, that vertical distance falls to about 0.07 eV.", "The magnetic cell is twice as large as the crystal's primitive cell. That folds the bands, so the next band can be the same one, brought from another wavevector."], "on_the_method": {"known_error": "We have no test on magnets or on bands as narrow as its electrons' and holes', whose masses depend strongly on the functional and the U, and whose real carriers often hop as small polarons."}}, "run_times": {"this_property": ["r²SCAN+U+rVV10 single point with band energies, 6 runs (12 atoms, 105 k-points, spin-polarised): from 19 s (bands at 1 k-point) to 1.9 min (bands at 320 k-points) on 16 vCPUs, summing to 5.8 min.", "BoltzTraP2, band interpolation and Boltzmann transport (12 atoms, 8 bands, 554 irreducible k-points): 4 s on 4 vCPUs (AMD EPYC).", "Together these used 92 vCPU-minutes."]}}